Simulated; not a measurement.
{"formula": "Rb2AuCl", "space_group": "Cmcm", "property": "Bader charges", "method": {"name": "r²SCAN+rVV10, with Bader's analysis of the density", "program": "our DFT code", "known_error": "In our tests on over 100 crystals, our DFT code's and VASP's mean charges of an element differed by 0.01 e in the median, and by about 0.3 e at most, in perchlorates, where our DFT code's match a calculation with all the electrons."}, "notes": ["Sites are numbered by element in the order of the structure's list, and are given only where an element's atoms differ by 0.05 e or more.", "A Bader charge is not an oxidation state: in a salt it's usually smaller, and in an alloy it also counts how the atoms share the space.", "Our own script averages the atoms' charges, and gives any maximum of the density on a bond between two like atoms of a non-metal or metalloid to those atoms.", "The values leave out spin–orbit coupling."], "caution": "The crystal's structure or ground state is in some doubt; see the notes after the results.", "values": {"mean_charges_e": {"Rb": 0.81, "Au": -0.76, "Cl": -0.86}, "charges_of_unlike_sites_e": {"Rb1": 0.77, "Rb2": 0.84}, "mean_basin_volumes_Å3": {"Rb": 29.3, "Au": 40.6, "Cl": 40.5}}, "structure": {"cell": {"a": 4.68, "b": 25.673, "c": 4.7}, "sites": [["Rb", "4c", 0, 0.0663, 0.25], ["Rb", "4c", 0, 0.3168, 0.25], ["Au", "4c", 0, 0.4661, 0.25], ["Cl", "4c", 0, 0.1903, 0.25]], "relaxed_in": "r²SCAN+rVV10", "starting_structure": "a calculated one from the Alexandria database"}, "ground_state": {"method": "r²SCAN+rVV10", "program": "our DFT code", "energy_above_hull_meV_per_atom": 17, "magnetic_order": "none"}, "notes_on_the_results": {"notes": ["The remaining notes are on the crystal's structure and ground state.", "In our tests on compounds of Rh, Ir, Pd, Pt or Au with oxygen or a halogen, so narrow a gap in r²SCAN+rVV10 was typically 45 to 65% narrower than HSE06's, which may itself be too wide."]}, "run_times": {"this_property": ["Our DFT code, r²SCAN+rVV10 single point with Bader charges (8 atoms, 160 k-points): 37 s on 4 vCPUs (Intel Xeon)."]}}